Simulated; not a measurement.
{"series": "Wurtzites with 2 Mg on cation sites and 2 O on anion sites, in a cell of 48 formula units, stress-free", "what_changes": "the host", "about": "These values are gathered from the members' own records, and the series may have further members that aren't given here. A pair of members is compared in the methods that have both. The methods disagree on it if two put it in opposite orders, each by more than any stated margin, and it's otherwise too close to tell if one is within that margin. Signs are counted likewise. A percentage is null where the mean size is within the margin. Agreement between methods doesn't show that they're right.", "quantities": [{"quantity": "the rock salt phase's energy over the wurtzite phase's, in meV per formula unit", "methods_and_checks": ["DFT, from structures that the learned potential PET-MAD proposed. Each semilocal functional has its own relaxations, and any other method is a single point on those of r²SCAN+rVV10. Rock salt's cations are always quasi-random. The nearest checks against measurements follow, for r²SCAN+rVV10. The dopant's share past which rock salt is lower than wurtzite, against where it first appears in films: 33% off on 4 values (mark 25%). This missed our marks. It's 49% against 35 to 40% in AlScN, 37% against 58% in ZnMgO, and 19% against 30% in AlCrN."], "members": [{"member": "AlN", "r²SCAN+rVV10": 274.7, "r²SCAN": 315.9, "PBEsol": 188.1, "LDA": 171.7, "HSE06": 268.1}, {"member": "GaN", "r²SCAN+rVV10": 811.1, "r²SCAN": 866.0, "PBEsol": 782.8, "LDA": 798.9, "HSE06": 876.3}, {"member": "Al0.75Sc0.25N", "r²SCAN+rVV10": 144.7, "r²SCAN": 188.9, "PBEsol": 66.6, "LDA": 44.1, "HSE06": 151.1}, {"member": "Al0.67Sc0.33N", "r²SCAN+rVV10": 92.3, "r²SCAN": 136.9, "PBEsol": 23.1, "LDA": -0.8, "HSE06": 103.5}], "agreement": {"margin": 2.0, "all methods": {"on_each_member's_sign": {"agree": 3, "disagree": 0, "too_close_to_tell": 1}, "on_each_pair's_order": {"agree": 6, "disagree": 0}}, "r²SCAN against r²SCAN+rVV10": {"on_each_member's_sign": {"agree": 4, "disagree": 0}, "on_each_pair's_order": {"agree": 6, "disagree": 0}, "mean_difference": 46.2, "mean_absolute_difference_as_percent_of_the_mean_size": 14.0, "mean_absolute_difference_in_changes_between_members_as_percent_of_their_mean_size": 1.8}, "PBEsol against r²SCAN+rVV10": {"on_each_member's_sign": {"agree": 4, "disagree": 0}, "on_each_pair's_order": {"agree": 6, "disagree": 0}, "mean_difference": -65.6, "mean_absolute_difference_as_percent_of_the_mean_size": 19.8, "mean_absolute_difference_in_changes_between_members_as_percent_of_their_mean_size": 8.0}, "LDA against r²SCAN+rVV10": {"on_each_member's_sign": {"agree": 3, "disagree": 0, "too_close_to_tell": 1}, "on_each_pair's_order": {"agree": 6, "disagree": 0}, "mean_difference": -77.2, "mean_absolute_difference_as_percent_of_the_mean_size": 23.4, "mean_absolute_difference_in_changes_between_members_as_percent_of_their_mean_size": 12.2}, "HSE06 against r²SCAN+rVV10": {"on_each_member's_sign": {"agree": 4, "disagree": 0}, "on_each_pair's_order": {"agree": 6, "disagree": 0}, "mean_difference": 19.0, "mean_absolute_difference_as_percent_of_the_mean_size": 6.8, "mean_absolute_difference_in_changes_between_members_as_percent_of_their_mean_size": 9.6}}}, {"quantity": "the wurtzite phase's gap, in eV", "methods_and_checks": ["DFT, from structures that the learned potential PET-MAD proposed. Each semilocal functional has its own relaxations, and any other method is a single point on those of r²SCAN+rVV10. The gap counts a defect's level. The nearest checks against measurements follow. The HSE06 gap, against AlScN, AlBN, AlYN and ZnMgO films: 12% off on 13 values (mark 10%); the changes are 39% off; 7 of 8 go the right way. This missed our marks."], "members": [{"member": "AlN", "r²SCAN+rVV10": 4.57, "r²SCAN": 4.59, "PBEsol": 3.81, "LDA": 4.09, "HSE06": 5.32}, {"member": "GaN", "r²SCAN+rVV10": 2.29, "r²SCAN": 2.29, "PBEsol": 1.8, "LDA": 2.03, "HSE06": 3.18}, {"member": "Al0.75Sc0.25N", "r²SCAN+rVV10": 3.57, "r²SCAN": 3.59, "PBEsol": 3.11, "LDA": 3.07, "HSE06": 4.49}, {"member": "Al0.67Sc0.33N", "r²SCAN+rVV10": 3.57, "r²SCAN": 3.63, "PBEsol": 3.05, "LDA": 2.97, "HSE06": 4.44}], "agreement": {"margin": 0.03, "all methods": {"on_each_member's_sign": {"agree": 4, "disagree": 0}, "on_each_pair's_order": {"agree": 5, "disagree": 1}}, "r²SCAN against r²SCAN+rVV10": {"on_each_member's_sign": {"agree": 4, "disagree": 0}, "on_each_pair's_order": {"agree": 5, "disagree": 0, "too_close_to_tell": 1}, "mean_difference": 0.025, "mean_absolute_difference_as_percent_of_the_mean_size": 0.7, "mean_absolute_difference_in_changes_between_members_as_percent_of_their_mean_size": 2.6}, "PBEsol against r²SCAN+rVV10": {"on_each_member's_sign": {"agree": 4, "disagree": 0}, "on_each_pair's_order": {"agree": 5, "disagree": 0, "too_close_to_tell": 1}, "mean_difference": -0.558, "mean_absolute_difference_as_percent_of_the_mean_size": 15.9, "mean_absolute_difference_in_changes_between_members_as_percent_of_their_mean_size": 13.6}, "LDA against r²SCAN+rVV10": {"on_each_member's_sign": {"agree": 4, "disagree": 0}, "on_each_pair's_order": {"agree": 5, "disagree": 0, "too_close_to_tell": 1}, "mean_difference": -0.46, "mean_absolute_difference_as_percent_of_the_mean_size": 13.1, "mean_absolute_difference_in_changes_between_members_as_percent_of_their_mean_size": 15.2}, "HSE06 against r²SCAN+rVV10": {"on_each_member's_sign": {"agree": 4, "disagree": 0}, "on_each_pair's_order": {"agree": 5, "disagree": 0, "too_close_to_tell": 1}, "mean_difference": 0.858, "mean_absolute_difference_as_percent_of_the_mean_size": 24.5, "mean_absolute_difference_in_changes_between_members_as_percent_of_their_mean_size": 7.7}}}, {"quantity": "the barrier to uniform reversal by the layered hexagonal structure, in meV per formula unit", "methods_and_checks": ["DFT, from structures that the learned potential PET-MAD proposed. Each semilocal functional has its own relaxations, and any other method is a single point on those of r²SCAN+rVV10. A barrier is its top over the starting state, so it leaves out the larger climb from any lower structure on the way. Barriers have no measured values. The nearest checks against measurements follow, for r²SCAN+rVV10. The steepest slope of a uniform reversal's energy against its polarisation, in stress-free cells, against alloy films' coercive fields: 4.0 times as large on 9 values (mark 50%). This missed our marks. In clamped AlScN it's 6 times. Films switch by nuclei and moving walls. That slope's relative changes, against those of coercive fields: the changes are 39% off; 12 of 14 go the right way. This met our marks."], "members": [{"member": "AlN", "r²SCAN+rVV10": 200.7, "r²SCAN": 209.4, "PBEsol": 171.4, "LDA": 169.8, "HSE06": 199.1}, {"member": "GaN", "r²SCAN+rVV10": 445.4, "r²SCAN": 451.5, "PBEsol": 425.6, "LDA": 442.0, "HSE06": 447.0}, {"member": "Al0.75Sc0.25N", "r²SCAN+rVV10": 112.9, "r²SCAN": 122.2, "PBEsol": 81.8, "LDA": 75.8, "HSE06": 111.8}, {"member": "Al0.67Sc0.33N", "r²SCAN+rVV10": 69.9, "r²SCAN": 78.6, "PBEsol": 43.6, "LDA": 37.1, "HSE06": 69.2}], "agreement": {"margin": 2.0, "all methods": {"on_each_member's_sign": {"agree": 4, "disagree": 0}, "on_each_pair's_order": {"agree": 6, "disagree": 0}}, "r²SCAN against r²SCAN+rVV10": {"on_each_member's_sign": {"agree": 4, "disagree": 0}, "on_each_pair's_order": {"agree": 6, "disagree": 0}, "mean_difference": 8.2, "mean_absolute_difference_as_percent_of_the_mean_size": 4.0, "mean_absolute_difference_in_changes_between_members_as_percent_of_their_mean_size": 0.8}, "PBEsol against r²SCAN+rVV10": {"on_each_member's_sign": {"agree": 4, "disagree": 0}, "on_each_pair's_order": {"agree": 6, "disagree": 0}, "mean_difference": -26.6, "mean_absolute_difference_as_percent_of_the_mean_size": 12.8, "mean_absolute_difference_in_changes_between_members_as_percent_of_their_mean_size": 3.0}, "LDA against r²SCAN+rVV10": {"on_each_member's_sign": {"agree": 4, "disagree": 0}, "on_each_pair's_order": {"agree": 6, "disagree": 0}, "mean_difference": -26.0, "mean_absolute_difference_as_percent_of_the_mean_size": 12.6, "mean_absolute_difference_in_changes_between_members_as_percent_of_their_mean_size": 8.5}, "HSE06 against r²SCAN+rVV10": {"on_each_member's_sign": {"agree": 4, "disagree": 0}, "on_each_pair's_order": {"agree": 6, "disagree": 0}, "mean_difference": -0.45, "mean_absolute_difference_as_percent_of_the_mean_size": 0.6, "mean_absolute_difference_in_changes_between_members_as_percent_of_their_mean_size": 0.8}}}, {"quantity": "the barrier on the lowest free path found, in meV per formula unit", "methods_and_checks": ["DFT, from structures that the learned potential PET-MAD proposed. Each semilocal functional has its own relaxations, and any other method is a single point on those of r²SCAN+rVV10. A barrier is its top over the starting state, so it leaves out the larger climb from any lower structure on the way. On a free path the rows of atoms needn't reverse in step, so its barrier depends on the cell's size. The main method is r²SCAN+rVV10. The other methods have only the saddle that is highest in the main one. Barriers have no measured values. The nearest checks against measurements follow, for r²SCAN+rVV10. The steepest slope of a uniform reversal's energy against its polarisation, in stress-free cells, against alloy films' coercive fields: 4.0 times as large on 9 values (mark 50%). This missed our marks. In clamped AlScN it's 6 times. Films switch by nuclei and moving walls. That slope's relative changes, against those of coercive fields: the changes are 39% off; 12 of 14 go the right way. This met our marks."], "members": [{"member": "AlN", "r²SCAN+rVV10": 86.2, "r²SCAN": 83.1, "PBEsol": 83.8, "LDA": 86.8, "HSE06": 83.4}, {"member": "GaN", "r²SCAN+rVV10": 113.8, "r²SCAN": 107.8, "PBEsol": 106.6, "LDA": 114.0, "HSE06": 104.2}, {"member": "Al0.75Sc0.25N", "r²SCAN+rVV10": 73.0, "r²SCAN": 71.3, "PBEsol": 68.7, "LDA": 70.2, "HSE06": 70.3}, {"member": "Al0.67Sc0.33N", "r²SCAN+rVV10": 60.6, "r²SCAN": 69.1, "PBEsol": 31.4, "LDA": 24.0, "HSE06": 59.8}], "agreement": {"margin": 2.0, "all methods": {"on_each_member's_sign": {"agree": 4, "disagree": 0}, "on_each_pair's_order": {"agree": 6, "disagree": 0}}, "r²SCAN against r²SCAN+rVV10": {"on_each_member's_sign": {"agree": 4, "disagree": 0}, "on_each_pair's_order": {"agree": 6, "disagree": 0}, "mean_difference": -0.575, "mean_absolute_difference_as_percent_of_the_mean_size": 5.8, "mean_absolute_difference_in_changes_between_members_as_percent_of_their_mean_size": 26.0}, "PBEsol against r²SCAN+rVV10": {"on_each_member's_sign": {"agree": 4, "disagree": 0}, "on_each_pair's_order": {"agree": 6, "disagree": 0}, "mean_difference": -10.8, "mean_absolute_difference_as_percent_of_the_mean_size": 12.9, "mean_absolute_difference_in_changes_between_members_as_percent_of_their_mean_size": 48.2}, "LDA against r²SCAN+rVV10": {"on_each_member's_sign": {"agree": 4, "disagree": 0}, "on_each_pair's_order": {"agree": 6, "disagree": 0}, "mean_difference": -9.65, "mean_absolute_difference_as_percent_of_the_mean_size": 12.1, "mean_absolute_difference_in_changes_between_members_as_percent_of_their_mean_size": 66.3}, "HSE06 against r²SCAN+rVV10": {"on_each_member's_sign": {"agree": 4, "disagree": 0}, "on_each_pair's_order": {"agree": 6, "disagree": 0}, "mean_difference": -3.97, "mean_absolute_difference_as_percent_of_the_mean_size": 4.8, "mean_absolute_difference_in_changes_between_members_as_percent_of_their_mean_size": 15.3}}}, {"quantity": "the polarisation that reverses by the layered hexagonal structure, in μC/cm²", "methods_and_checks": ["DFT, from structures that the learned potential PET-MAD proposed. Each semilocal functional has its own relaxations, and any other method is a single point on those of r²SCAN+rVV10. The nearest checks against measurements follow, for r²SCAN+rVV10. The polarisation, against the remanent one of AlScN, AlBN, AlYN, AlGdN, GaScN and ZnMgO films: 7% off on 15 values (mark 10%); the changes are 37% off; 6 of 6 go the right way. This met our marks."], "members": [{"member": "AlN", "r²SCAN+rVV10": 131.6, "r²SCAN": 131.4, "PBEsol": 130.4, "LDA": 132.6}, {"member": "GaN", "r²SCAN+rVV10": 130.9, "r²SCAN": 130.3, "PBEsol": 130.5, "LDA": 133.2}, {"member": "Al0.75Sc0.25N", "r²SCAN+rVV10": 114.1, "r²SCAN": 114.4, "PBEsol": 112.7, "LDA": 113.6}, {"member": "Al0.67Sc0.33N", "r²SCAN+rVV10": 104.1, "r²SCAN": 105.4, "PBEsol": 101.4, "LDA": 100.6}], "agreement": {"margin": 0.3, "all methods": {"on_each_member's_sign": {"agree": 4, "disagree": 0}, "on_each_pair's_order": {"agree": 5, "disagree": 1}}, "r²SCAN against r²SCAN+rVV10": {"on_each_member's_sign": {"agree": 4, "disagree": 0}, "on_each_pair's_order": {"agree": 6, "disagree": 0}, "mean_difference": 0.2, "mean_absolute_difference_as_percent_of_the_mean_size": 0.5, "mean_absolute_difference_in_changes_between_members_as_percent_of_their_mean_size": 6.2}, "PBEsol against r²SCAN+rVV10": {"on_each_member's_sign": {"agree": 4, "disagree": 0}, "on_each_pair's_order": {"agree": 5, "disagree": 0, "too_close_to_tell": 1}, "mean_difference": -1.42, "mean_absolute_difference_as_percent_of_the_mean_size": 1.2, "mean_absolute_difference_in_changes_between_members_as_percent_of_their_mean_size": 7.2}, "LDA against r²SCAN+rVV10": {"on_each_member's_sign": {"agree": 4, "disagree": 0}, "on_each_pair's_order": {"agree": 5, "disagree": 1}, "mean_difference": -0.175, "mean_absolute_difference_as_percent_of_the_mean_size": 1.5, "mean_absolute_difference_in_changes_between_members_as_percent_of_their_mean_size": 19.0}}}]}